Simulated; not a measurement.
{"formula": "KH", "space_group": "Fm-3m", "property": "relaxed structure and ground state", "method": {"name": "LAK", "program": "VASP 6.6.1", "in_general": "The crystal is relaxed with density functional theory in VASP, a plane-wave PAW code, using LAK, a meta-GGA functional, with spin. DFT starts from a learned potential's guess (PET-MAD or PET-OMat) where that lies near the starting structure, and from the starting structure too where the guess goes far. A few collinear magnetic orders are tried wherever a moment survives, and the relaxation keeps the starting symmetry unless such an order lowers it. All this is at 0 K, for perfectly ordered crystals, without zero-point energy, spin–orbit coupling, a Hubbard U or long-range dispersion forces. VASP gives the energies, forces and stresses, and our own optimiser moves the atoms and the cell, with the stress corrected for the finite cutoff."}, "values": {"volume_Å3_per_atom": 22.01, "density_g_per_cm3": 1.51, "formation_energy_eV_per_atom": -0.338, "band_gap_eV": 3.95, "least_direct_gap_eV": 3.95, "magnetic_order": "none"}, "structure": {"cell": {"a": 5.605}, "sites": [["K", "4a", 0, 0, 0], ["H", "4b", 0.5, 0.5, 0.5]], "relaxed_in": "LAK", "starting_structure": "a measured one from the Crystallography Open Database", "before_relaxation": {"space_group": "Fm-3m", "cell": {"a": 5.7}, "sites": [["K", "4a", 0, 0, 0], ["H", "4b", 0.5, 0.5, 0.5]]}}, "measured": ["Measured at an unlisted temperature: a = 5.700 Å (Wyckoff, Crystal Structures, volume 1, 1963; COD 9008653). The relaxed volume is 4.9% smaller."], "notes_on_the_results": {"notes": ["Relaxed KH: space group Fm-3m, 2 atoms in the primitive cell, 22.01 Å³ per atom, 1.51 g/cm³", "Neighbours: K has 6 H at 2.80 Å [KH₆ octahedron]. H has 6 K at 2.80 Å. The shortest K–K distance is 3.96 Å.", "Formation energy: −0.338 eV per atom, from bcc K (space group Im-3m) and H₂ molecules.", "Magnetism: no moments survive from a start with parallel spins.", "Band gap (LAK): 3.95 eV, direct, at L."]}, "run_times": {"this_calculation": ["VASP, LAK single point (2 atoms, 5×5×5 k-mesh, spin-polarised, light settings): 20 s on 4 vCPUs (AMD EPYC).", "The learned potential PET-OMat, finite-difference Hessian to precondition DFT's relaxation, 2 runs (2 atoms): 7 to 10 s each on 4 vCPUs (Intel Xeon).", "VASP, LAK relaxation, 2 runs (2 atoms): 24 s (5×5×5 k-mesh, 2 steps) and 38 s (432 k-points, 3 steps) on 4 vCPUs (Intel Xeon).", "VASP, LAK single point with band energies (2 atoms, 6×6×6 k-mesh, bands at 104 k-points): 43 s on 4 vCPUs (Intel Xeon).", "Together these used 9.5 vCPU-minutes."]}}